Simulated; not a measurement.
{"formula": "MgAgCd2", "space_group": "Pmmn", "property": "electric field gradients and quadrupole couplings", "method": {"name": "r²SCAN", "program": "dft", "known_error": "In our tests on 74 crystals, 83 quadrupole couplings of various elements lay typically 10% from the measured ones, and within 25% four times in five, though small ones can be far off."}, "notes": ["The gradients are for atoms at rest. Vzz is the tensor's principal value of largest size. A coupling is the size of eQVzz/h, for the isotope's tabulated quadrupole moment Q (Stone, IAEA, INDC(NDS)-0833, 2021)."], "caution": "Some of these results are doubtful; see the notes after them.", "values": {"sites": {"Mg": {"Vzz_1e21_V_per_m2": -0.21, "asymmetry": 0.75, "Vzz_axis": "along a", "isotope": "25Mg", "quadrupole_coupling_size_MHz": 1.02, "highest_NQR_line_MHz": 0.282}, "Ag": {"Vzz_1e21_V_per_m2": -0.71, "asymmetry": 0.59}, "Cd": {"Vzz_1e21_V_per_m2": null}}}, "structure": {"origin_choice": 2, "cell": {"a": 4.838, "b": 6.052, "c": 5.307}, "sites": [["Mg", "2a", 0.25, 0.25, 0.1468], ["Ag", "2b", 0.25, 0.75, 0.1651], ["Cd", "4e", 0.25, 0.5015, 0.6644]], "relaxed_in": "r²SCAN", "starting_structure": "a guess, made by putting other elements into another crystal's structure, and relaxing or resizing it with learned potentials"}, "ground_state": {"method": "r²SCAN", "program": "dft", "energy_above_hull_meV_per_atom": 0, "magnetic_order": "none"}, "notes_on_the_results": {"notes": ["In 10²¹ V/m², Vzz comes out as −0.92 (asymmetry 0.55) at Cd. That isn't given as a value, since it changes much with the k-points.", "At Mg, a coarser mesh of k-points changes the gradient by 6%.", "At Ag, a coarser mesh of k-points may change the gradient by up to a quarter, or by 0.04 × 10²¹ V/m² where it is small.", "The remaining notes are on the crystal's structure and ground state.", "Learned potentials relaxed some other structures of this formula and put them higher, and DFT didn't calculate them, so one may still be lower."]}, "run_times": {"this_property": ["r²SCAN single point with electric field gradients, 2 runs (8 atoms): 13 s (1,188 k-points) and 23 s (2,600 k-points) on 16 vCPUs (Intel Xeon)."]}}